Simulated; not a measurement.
{"formula": "TlCu2ICl2", "space_group": "P2_1/m", "property": "spin–orbit splittings at the band edges", "method": {"name": "r²SCAN with spin–orbit coupling", "program": "dft", "known_error": "In our tests on 11 semiconductors with no atom heavier than tellurium, r²SCAN's split-off energies were typically 5% under the measured ones (in Carrier and Wei, arXiv:cond-mat/0403409), while its gaps are usually too narrow, and its spin splittings have had only one test against measurement (Sakano et al., arXiv:1205.3005)."}, "notes": ["The bands, and so the gap, were made self-consistent with spin–orbit coupling, with no atom moved.", "The crystal has an inversion, which with time reversal keeps every level twofold, so no band's spins are split.", "Coordinates of k are in the reciprocal axes of the conventional cell.", "The remaining notes are on the crystal's structure and ground state.", "r²SCAN+rVV10 puts Cu's and Ag's filled d levels too high, so such a compound's gap is typically 1 to 2 eV too narrow, and can close.", "With spin–orbit coupling a gap in r²SCAN+rVV10 is usually too narrow, so it needn't be nearer the real one than the gap without."], "values": {"r²SCAN_gap_without_the_coupling_eV": 2.38, "r²SCAN_gap_with_the_coupling_eV": 2.23, "valence_top_at": "near k = (0.08, 0, 0.17)", "conduction_bottom_at": "zone-boundary point k = (0, 0, 0.5)", "valence_spin_splitting_meV": 0, "valence_spin_splitting_coefficient_α_eV_Å": 0, "conduction_spin_splitting_meV": 0, "conduction_spin_splitting_coefficient_α_eV_Å": 0}, "structure": {"cell": {"a": 7.341, "b": 5.221, "c": 8.186, "beta": 110.47}, "sites": [["Tl", "2e", 0.1705, 0.25, 0.3577], ["Cu", "4f", 0.3916, 0.5017, 0.8409], ["I", "2e", 0.7238, 0.25, 0.9263], ["Cl", "2e", 0.1106, 0.25, 0.7106], ["Cl", "2e", 0.6182, 0.25, 0.4016]], "relaxed_in": "r²SCAN+rVV10", "starting_structure": "a calculated one, made by putting other elements into a structure from the Materials Project or the Crystallography Open Database and relaxing it with the learned potential PET-OMat"}, "ground_state": {"method": "r²SCAN+rVV10", "program": "dft", "energy_above_hull_meV_per_atom": 0, "magnetic_order": "none"}, "notes_on_the_results": {"notes": ["Without the coupling, neither edge is a threefold level that lies clear of the other bands, so no split-off energy is given."]}, "run_times": {"this_property": ["r²SCAN single point, 2 runs (12 atoms): 21 s (36 k-points) and 42 s (144 k-points) on 4 vCPUs (Intel Xeon).", "r²SCAN single point with band energies (12 atoms, 36 k-points, bands at 93 k-points): 8 s on 16 vCPUs (AMD EPYC).", "r²SCAN single point with band energies (12 atoms, 36 k-points, bands at 11 k-points): 9 s on 4 vCPUs (AMD EPYC).", "r²SCAN+SOC single point with band energies (12 atoms, 36 k-points, with a search for the band edges over many further k-points): 18 s on 16 vCPUs (Intel Xeon).", "Together these used 12 vCPU-minutes."]}}